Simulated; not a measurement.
{"series": "Cr on B's site in different crystals", "what_changes": "the host, in order of its band gap", "about": "These values are gathered from the members' own records, and the series may have further members that aren't given here. A pair of members is compared in the methods that have both. The methods disagree on it if two put it in opposite orders, each by more than any stated margin, and it's otherwise too close to tell if one is within that margin. Signs are counted likewise. A percentage is null where the mean size is within the margin. Agreement between methods doesn't show that they're right.", "quantities": [{"quantity": "the donor level, at which it stops being positive, in eV below the conduction-band bottom", "methods_and_checks": ["Each member is one guest atom in a supercell at one k-point, corrected for the cell's size, and usually by a larger cell in r²SCAN, which in narrow gaps has four. With VASP its structures were searched for in PBEsol and relaxed in r²SCAN, with rVV10 where that is named. The hybrids HSE06 and DD-RSH-CAM, in our DFT code, start mainly from those and from each other's, and r²SCAN's levels are set against HSE06's band edges, so the three aren't independent. Spin–orbit coupling is left out. Where an element has several sites, members may be on different ones. A value that isn't settled is left out, and the members' own records have further doubts. On 104 measured levels r²SCAN was 14% of the gap off on average, which passed our mark. It missed on 3d metals on a site and in Ge. On 105 measured levels HSE06 was 13% of the gap off on average, which passed our mark. It missed on 3d metals on a site, on interstitials and in Ge. On 98 measured levels DD-RSH-CAM was 16% of the gap off on average, which passed our mark. It missed on 3d metals on a site, on interstitials, in Ge, on single acceptors, on interstitial hydrogen and on 3d metals. The tests of the method as it's run here weren't blind: the calculation, and our rules for which values count, were refined after results on those cases had been seen, though nothing was fitted to them. In earlier blind tests against measurement, all three passed our mark on hydrogen and missed it on single donors, and r²SCAN passed it on 3d metals and missed it on single acceptors. A level in the gap is never negative, so the tally of signs says nothing here."], "members": [{"member": "BAs (F-43m)", "note": "It was also given starting structures that our other runs suggested, which other members may have lacked.", "r²SCAN": 1.19, "HSE06": 1.42, "DD-RSH-CAM": 1.43}, {"member": "BP (F-43m)", "r²SCAN": 0.93, "HSE06": 1.2, "DD-RSH-CAM": 1.26}, {"member": "Al7BN8 (Cm)", "r²SCAN": 2.71, "HSE06": 3.09, "DD-RSH-CAM": 3.98}, {"member": "BN (P6_3/mmc)", "r²SCAN+rVV10": 3.3, "HSE06": 3.63, "DD-RSH-CAM": 4.84}], "agreement": {"margin": 0.05, "all methods": {"on_each_member's_sign": {"agree": 4, "disagree": 0}, "on_each_pair's_order": {"agree": 6, "disagree": 0}}, "DD-RSH-CAM against HSE06": {"on_each_member's_sign": {"agree": 4, "disagree": 0}, "on_each_pair's_order": {"agree": 6, "disagree": 0}, "mean_difference": 0.542, "mean_absolute_difference_as_percent_of_the_mean_size": 23.2, "mean_absolute_difference_in_changes_between_members_as_percent_of_their_mean_size": 49.4}, "r²SCAN against HSE06": {"on_each_member's_sign": {"agree": 3, "disagree": 0}, "on_each_pair's_order": {"agree": 3, "disagree": 0}, "mean_difference": -0.293, "mean_absolute_difference_as_percent_of_the_mean_size": 15.4, "mean_absolute_difference_in_changes_between_members_as_percent_of_their_mean_size": 7.9}}}, {"quantity": "the acceptor level, at which it turns negative, in eV above the valence-band top", "methods_and_checks": ["Each member is one guest atom in a supercell at one k-point, corrected for the cell's size, and usually by a larger cell in r²SCAN, which in narrow gaps has four. With VASP its structures were searched for in PBEsol and relaxed in r²SCAN, with rVV10 where that is named. The hybrids HSE06 and DD-RSH-CAM, in our DFT code, start mainly from those and from each other's, and r²SCAN's levels are set against HSE06's band edges, so the three aren't independent. Spin–orbit coupling is left out. Where an element has several sites, members may be on different ones. A value that isn't settled is left out, and the members' own records have further doubts. On 104 measured levels r²SCAN was 14% of the gap off on average, which passed our mark. It missed on 3d metals on a site and in Ge. On 105 measured levels HSE06 was 13% of the gap off on average, which passed our mark. It missed on 3d metals on a site, on interstitials and in Ge. On 98 measured levels DD-RSH-CAM was 16% of the gap off on average, which passed our mark. It missed on 3d metals on a site, on interstitials, in Ge, on single acceptors, on interstitial hydrogen and on 3d metals. The tests of the method as it's run here weren't blind: the calculation, and our rules for which values count, were refined after results on those cases had been seen, though nothing was fitted to them. In earlier blind tests against measurement, all three passed our mark on hydrogen and missed it on single donors, and r²SCAN passed it on 3d metals and missed it on single acceptors. A level in the gap is never negative, so the tally of signs says nothing here."], "members": [{"member": "BAs (F-43m)", "note": "It was also given starting structures that our other runs suggested, which other members may have lacked.", "r²SCAN": 1.44, "HSE06": 1.26, "DD-RSH-CAM": 1.17}, {"member": "BP (F-43m)", "r²SCAN": 1.75, "HSE06": 1.7, "DD-RSH-CAM": 1.62}, {"member": "Al7BN8 (Cm)", "r²SCAN": 3.37, "HSE06": 2.98, "DD-RSH-CAM": 3.35}, {"member": "BN (P6_3/mmc)", "r²SCAN+rVV10": 4.41, "HSE06": 4.33, "DD-RSH-CAM": 5.02}], "agreement": {"margin": 0.05, "all methods": {"on_each_member's_sign": {"agree": 4, "disagree": 0}, "on_each_pair's_order": {"agree": 6, "disagree": 0}}, "DD-RSH-CAM against HSE06": {"on_each_member's_sign": {"agree": 4, "disagree": 0}, "on_each_pair's_order": {"agree": 6, "disagree": 0}, "mean_difference": 0.222, "mean_absolute_difference_as_percent_of_the_mean_size": 12.0, "mean_absolute_difference_in_changes_between_members_as_percent_of_their_mean_size": 26.6}, "r²SCAN against HSE06": {"on_each_member's_sign": {"agree": 3, "disagree": 0}, "on_each_pair's_order": {"agree": 3, "disagree": 0}, "mean_difference": 0.207, "mean_absolute_difference_as_percent_of_the_mean_size": 10.4, "mean_absolute_difference_in_changes_between_members_as_percent_of_their_mean_size": 19.8}}}, {"quantity": "formation energy from the elements at 0 K, with the Fermi level in mid-gap, in eV", "methods_and_checks": ["The guest comes from its element at 0 K, and any atom that it replaces returns to its own, so no compound limits their chemical potentials. The Fermi level is in the middle of HSE06's gap, and each method has its own lowest charge there. The elements have r²SCAN's structures and magnetic orders in each method, but for weak moments and moves worth under 0.05 eV, and any change that r²SCAN found in a larger supercell is added in each. Unless it's noted otherwise, the r²SCAN and rev-vdW-DF2 values are VASP's, shifted by our DFT code's difference from it on single points in r²SCAN. The HSE06 value comes from the same code and supercells as its levels, with no dispersion forces. The rev-vdW-DF2 value comes from single points in VASP on r²SCAN's structures and spins, at each charge within 0.5 eV of the lowest in r²SCAN. HSE06's and rev-vdW-DF2's formation energies haven't been checked against measurements."], "members": [{"member": "BAs (F-43m)", "note": "HSE06's value rests on elemental Cr, and a hybrid is poorly suited to a magnetic metal. It was also given starting structures that our other runs suggested, which other members may have lacked.", "r²SCAN": 2.96, "HSE06": 3.01, "rev-vdW-DF2": 3.24}, {"member": "BP (F-43m)", "note": "The charge in mid-gap is +1 in r²SCAN, 0 in HSE06, +1 in rev-vdW-DF2. HSE06's value rests on elemental Cr, and a hybrid is poorly suited to a magnetic metal.", "r²SCAN": 3.76, "HSE06": 3.89, "rev-vdW-DF2": 3.9}, {"member": "Al7BN8 (Cm)", "note": "The charge in mid-gap is 0 in r²SCAN, 0 in HSE06, +1 in rev-vdW-DF2. HSE06's value rests on elemental Cr, and a hybrid is poorly suited to a magnetic metal.", "r²SCAN": 0.17, "HSE06": 0.03, "rev-vdW-DF2": 0.9}, {"member": "BN (P6_3/mmc)", "note": "HSE06's value rests on elemental Cr, and a hybrid is poorly suited to a magnetic metal.", "r²SCAN+rVV10": 4.76, "HSE06": 4.74, "rev-vdW-DF2": 5.14}], "agreement": {"margin": 0.1, "all methods": {"on_each_member's_sign": {"agree": 3, "disagree": 0, "too_close_to_tell": 1}, "on_each_pair's_order": {"agree": 6, "disagree": 0}}, "rev-vdW-DF2 against HSE06": {"on_each_member's_sign": {"agree": 3, "disagree": 0, "too_close_to_tell": 1}, "on_each_pair's_order": {"agree": 6, "disagree": 0}, "mean_difference": 0.377, "mean_absolute_difference_as_percent_of_the_mean_size": 12.9, "mean_absolute_difference_in_changes_between_members_as_percent_of_their_mean_size": 18.3}, "r²SCAN against HSE06": {"on_each_member's_sign": {"agree": 2, "disagree": 0, "too_close_to_tell": 1}, "on_each_pair's_order": {"agree": 3, "disagree": 0}, "mean_difference": -0.0133, "mean_absolute_difference_as_percent_of_the_mean_size": 4.6, "mean_absolute_difference_in_changes_between_members_as_percent_of_their_mean_size": 7.0}}}]}